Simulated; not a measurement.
{"formula": "Y4SnCSb", "space_group": "Cmcm", "property": "Mössbauer parameters", "of": {"nucleus": "119Sn"}, "method": {"name": "r²SCAN", "program": "dft", "known_error": "In our tests its isomer shifts missed 27 measured ones by 0.12 mm/s on average, and its splittings were typically a quarter off, and too large for tin(II)."}, "notes": ["The parameters are for atoms at rest. Velocities are for the γ ray of 23.87 keV. The splitting has the sign of eQVzz, for the excited level's tabulated quadrupole moment Q of −132 mb (Stone, IAEA, INDC(NDS)-0833, 2021).", "The isomer shift is against CaSnO₃ or SnO₂, from the density at the nucleus by a straight line that is fitted to the measured shifts of 27 sites. How well it ranks similar crystals hasn't been tested.", "Spin–orbit coupling is left out, which can move the gradients at and beside Sn and Sb. In our tests it moved some heavy elements' by next to nothing, and Bi's in Bi₂Se₃ by over half."], "values": {"sites": {"Sn": {"isomer_shift_mm_per_s": 1.73, "quadrupole_splitting_mm_per_s": 0.56, "Vzz_1e21_V_per_m2": -6.79, "asymmetry": 0.03, "Vzz_axis": "along b (towards a neighbouring Y)"}}}, "structure": {"cell": {"a": 6.78, "b": 15.779, "c": 6.784}, "sites": [["Y", "4c", 0, 0.0902, 0.25], ["Y", "4c", 0, 0.4082, 0.25], ["Y", "8d", 0.25, 0.25, 0], ["Sn", "4c", 0, 0.8914, 0.25], ["C", "4c", 0, 0.2502, 0.25], ["Sb", "4c", 0, 0.6084, 0.25]], "relaxed_in": "r²SCAN", "starting_structure": "a calculated one from the Alexandria database"}, "ground_state": {"method": "r²SCAN", "program": "dft", "energy_above_hull_meV_per_atom": 48, "magnetic_order": "none"}, "notes_on_the_results": {"notes": ["By Löwdin's projections, Sn's valence shell holds 1.39 s and 3.43 p electrons, of which the p orbital along the axis of Vzz holds 1.18 electrons, and the two across it 1.13 each on average. These counts move charge from anions to cations, so they compare only between sites with like neighbours, and to about 0.03 electron. In our tests an imbalance of under 0.2 electron followed the gradient poorly. In a few test crystals an s electron was worth about +3.6 mm/s of shift, and a p electron −0.4."]}, "run_times": {"this_property": ["r²SCAN single point with electric field gradients, 2 runs (14 atoms): 13 s (288 k-points) and 22 s (560 k-points) on 16 vCPUs (AMD EPYC).", "r²SCAN single point (14 atoms, 288 k-points): 14 s on 16 vCPUs (AMD EPYC).", "Together these used 13 vCPU-minutes."]}}